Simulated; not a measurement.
{"formula": "LaPd2Zn9", "space_group": "I4_1/amd", "property": "orbital make-up of the electronic states", "method": {"name": "r²SCAN, with Löwdin's projections of the states", "program": "our DFT code", "known_error": "In our tests on 61 crystals, our DFT code and VASP agreed within 0.05 eV on a centre and 1 point on a share nine times in ten, but another choice of orbitals often changes a share by 10 to 60% of itself, and typically moves a centre by 0.1 eV, or by 0.3 for an early metal's d and 0.7 for a metal's p."}, "notes": ["Our DFT code projects the states on free atoms' orbitals, made orthogonal by Löwdin's method, and our own script averages over energy, so counts and shares are approximate.", "A shell's centre is the mean energy of the middle 80% of its filled states, over all its element's atoms, and its marks are the means around their 10% and 90% points. Its count includes its share of the bonds, so a formally empty shell has one too.", "In our tests against measurement (in arXiv:1505.05245 and arXiv:2007.11150), r²SCAN put the d states of Zn and Cd 1.6 to 3.2 eV too high.", "Energies are from the Fermi level, and states are counted down to −12 eV, or −17 for La 5d and Zn 3d. A shell may have gaps between its marks, so its centre is a mean and needn't be a level. Weight in a distant band can pull a mark far out, and the centre too.", "Densities of states are of both spins, and are converged to about 5%, except beside narrow peaks and in dips. Those at the Fermi level are averaged over about 0.1 eV, so beside a steep edge they take in its tail.", "The d shell of La is wide enough to take in part of the neighbours' states, so its weight in the filled states and at the Fermi level can be too high.", "The f shell of La is empty in the free atom, so its count is mixed in from other states, and its weight in the filled states and at the Fermi level depends much on the projection."], "caution": "Some of these results are doubtful; see the notes after them.", "values": {"filled_shells": {"La 5d": {"electrons_per_atom": 3.0, "centre_eV": -2.17, "lower_mark_eV": -6.5, "upper_mark_eV": -0.2}, "La 4f": {"electrons_per_atom": 0.2, "centre_eV": -1.45, "lower_mark_eV": -5.5, "upper_mark_eV": -0.1}, "Pd 4d": {"electrons_per_atom": 9.6, "centre_eV": -3.35, "lower_mark_eV": -5.4, "upper_mark_eV": -2.1}, "Zn 3d": {"electrons_per_atom": 10.0, "centre_eV": -7.43, "lower_mark_eV": -8.0, "upper_mark_eV": -6.9}}, "states_at_the_fermi_level_per_eV_per_atom": 0.46, "mean_states_per_eV_per_atom_in_ranges_from_the_fermi_level": {"−1.5 to 0 eV": 0.39, "−0.3 to 0 eV": 0.53, "0 to 0.3 eV": 0.36, "0 to 1.5 eV": 0.27}, "shares_at_the_fermi_level_percent": {"La 5d": 21, "Pd 4d": 8, "La 4f": 3, "Zn 3d": 1, "the rest": 67}, "states_at_the_fermi_level_per_eV_per_atom_of_its_element": {"La 5d": 1.14, "La 4f": 0.14, "Pd 4d": 0.22, "Zn 3d": 0.009}}, "structure": {"origin_choice": 2, "cell": {"a": 10.56, "c": 6.893}, "sites": [["La", "4a", 0, 0.75, 0.125], ["Pd", "8d", 0, 0, 0.5], ["Zn", "4b", 0, 0.25, 0.375], ["Zn", "32i", 0.1227, 0.0427, 0.1816]], "relaxed_in": "r²SCAN", "starting_structure": "a calculated one from the Alexandria database"}, "ground_state": {"method": "r²SCAN", "program": "our DFT code", "energy_above_hull_meV_per_atom": 0, "magnetic_order": "none"}, "notes_on_the_results": {"notes": ["Within 1.5 eV of the Fermi level the density of states, per eV and atom and averaged over about 0.1 eV, is highest (0.55) at −0.15 eV. Within 1.5 eV of the Fermi level it is lowest (0.20) at +0.70 eV.", "The rest of the states lies in shells that aren't named, such as most elements' outer s, or in no orbital, as between the atoms. At the Fermi level it is so large that the named shells are a poor description. Most metals' empty p shells aren't projected on, so their neighbours' counts and shares take in part of that weight."]}, "run_times": {"this_property": ["Our DFT code, r²SCAN single point with density of states (24 atoms, 6×6×6 k-mesh, 12×12×12 k-mesh for the density of states): 74 s on 16 vCPUs (AMD EPYC)."]}}